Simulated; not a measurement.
{"material": "amorphous Fe₅₅B₃₂W₁₃", "nominal_atomic_percent": {"B": 32.0, "Fe": 55.0, "W": 13.0}, "how_its_cells_were_made": "The learned potential PET-OMat-S 1.0 cooled 4 melts of about 100 atoms (starting temperature 3400 to 3700 K) at 92 to 100 K/ps, with its pressure corrected to DFT's, to 45% of their starting temperature, and then to 300 K in a few ps. VASP, in r²SCAN at one k-point, with collinear spin from a ferromagnetic start, then relaxed each glass's atoms and volume at 0 K. So fast a quench leaves more disorder than a real glass has, and the composition may really crystallise or unmix.", "cell": "Number 3 of 3. One cell's values scatter about the glass's.", "atoms_in_the_cell": {"B": 32, "Fe": 55, "W": 13}, "structure": {"method": "A learned potential's quench, relaxed in r²SCAN by VASP.", "cubic_cell_side_angstrom": 10.096, "positions_angstrom": {"B": [[9.58, 6.64, 8.09], [7.13, 9.39, 9.54], [1.23, 3.94, 1.16], [9.51, 8.46, 3.28], [5.67, 4.39, 5.86], [4.0, 9.93, 8.39], [0.9, 3.53, 9.62], [8.7, 0.87, 5.72], [4.67, 7.03, 8.92], [6.14, 9.55, 3.74], [7.01, 7.57, 7.17], [2.92, 2.36, 6.23], [7.7, 5.56, 1.04], [0.91, 5.73, 8.42], [2.91, 4.28, 6.07], [0.08, 1.08, 2.85], [7.86, 6.33, 8.06], [4.28, 5.73, 3.28], [0.83, 7.83, 2.26], [6.15, 3.23, 0.02], [3.35, 2.39, 2.49], [7.68, 3.18, 7.5], [6.72, 3.67, 3.46], [9.68, 4.69, 5.14], [9.85, 3.99, 2.13], [3.31, 0.26, 10.06], [6.36, 2.8, 8.47], [8.66, 8.49, 0.13], [8.5, 1.15, 1.92], [1.16, 1.88, 6.8], [5.12, 0.95, 4.27], [7.03, 6.84, 2.09]], "Fe": [[7.44, 9.41, 6.04], [3.02, 8.32, 9.14], [1.17, 0.08, 9.62], [9.55, 4.94, 0.21], [1.96, 0.83, 1.91], [3.11, 5.88, 7.79], [7.8, 3.38, 1.41], [6.69, 1.57, 3.0], [0.97, 5.74, 2.07], [5.01, 9.03, 0.14], [5.2, 7.69, 2.67], [1.1, 5.62, 6.32], [9.96, 0.33, 7.42], [2.61, 8.77, 1.37], [2.25, 5.13, 4.16], [5.81, 5.12, 1.88], [3.89, 6.63, 0.84], [3.23, 4.49, 1.97], [4.47, 3.49, 7.26], [2.62, 1.35, 8.16], [9.94, 9.57, 1.59], [9.79, 8.9, 5.48], [2.17, 5.22, 9.93], [9.48, 2.5, 8.74], [6.18, 5.74, 4.28], [9.33, 2.66, 6.38], [9.22, 4.7, 7.6], [8.56, 8.46, 8.2], [4.68, 4.64, 9.5], [1.78, 3.67, 7.8], [5.79, 5.91, 7.37], [2.14, 10.01, 6.24], [8.99, 7.23, 1.67], [2.74, 7.14, 3.05], [0.54, 1.09, 4.92], [1.43, 3.0, 2.97], [7.67, 4.4, 5.7], [7.64, 7.88, 3.88], [4.11, 5.9, 5.51], [7.3, 4.6, 9.17], [4.92, 1.55, 9.19], [8.9, 0.42, 9.81], [8.47, 0.09, 3.82], [10.07, 2.21, 1.01], [1.33, 9.34, 3.65], [2.88, 1.3, 4.23], [6.84, 1.33, 0.42], [7.44, 0.98, 7.85], [2.13, 7.57, 5.34], [0.26, 6.79, 4.08], [3.85, 8.18, 6.89], [5.82, 9.0, 7.98], [5.8, 7.87, 5.47], [1.24, 3.35, 5.32], [5.15, 2.91, 1.65]], "W": [[4.58, 0.46, 2.08], [8.95, 2.76, 3.81], [2.79, 2.52, 0.28], [8.59, 6.69, 5.93], [7.2, 9.24, 1.71], [0.67, 7.46, 10.04], [8.42, 5.29, 3.21], [6.73, 2.14, 5.49], [3.89, 9.1, 4.35], [6.73, 7.1, 9.86], [1.09, 7.99, 7.5], [4.43, 3.36, 4.29], [4.64, 0.79, 6.42]]}}, "density": {"method": "The volume that VASP's r²SCAN gave after the learned potential's quench.", "known_error": "Against 31 measured amorphous metals it was 3% high on average, and its root-mean-square error in a change was 9%.", "g_per_cm3": 9.37}}